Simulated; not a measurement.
{"formula": "Cs2FeBr4", "space_group": "P-1", "property": "refractive index and optical absorption", "method": {"name": "r²SCAN+U+rVV10 by independent particles, moved to HSE06's gap, without excitons, local fields, phonons or spin–orbit coupling", "program": "dft", "known_error": "We have no test on magnets, and in our tests on 54 other crystals with direct gaps over 1.2 eV, it missed the refractive index measured below the gap by 3% on average."}, "notes": ["In a magnet one shift for all transitions is crude, and those within an ion's own shell, which colour many such crystals, are missing.", "The onsets share the error of HSE06's gap. In our tests on 44 magnetic insulators of 3d metals, HSE06 missed the measured gap, mostly an edge of absorption, by 0.7 eV on average, and was usually too wide.", "The remaining notes are on the crystal's structure and ground state.", "In our tests on five chlorides and bromides, the gap in r²SCAN with a U was up to 1.5 eV too narrow.", "r²SCAN+U+rVV10 can choose the wrong magnetic order, or give one to a crystal that really has none.", "With a U, an order of the d orbitals can distort a crystal far more than it really does."], "caution": "Some of these results are doubtful; see the notes after them.", "structure": {"cell": {"a": 7.173, "b": 7.591, "c": 10.238, "alpha": 89.41, "beta": 70.2, "gamma": 89.89}, "sites": [["Cs", "2i", 0.1664, 0.2542, 0.0303], ["Cs", "2i", 0.2637, 0.7534, 0.3998], ["Fe", "2i", 0.4049, 0.7533, 0.7713], ["Br", "2i", 0.2391, 0.2557, 0.3543], ["Br", "2i", 0.243, 0.0103, 0.7124], ["Br", "2i", 0.2526, 0.4939, 0.7081], ["Br", "2i", 0.3103, 0.7546, 0.0296]], "relaxed_in": "r²SCAN+U+rVV10 (U = 2.5 eV on Fe)", "starting_structure": "a calculated one from the Alexandria database"}, "values": {"refractive_index_at_long_wavelengths": 1.73, "electronic_permittivity": 3.0, "refractive_index_at_589_nm": 1.77, "refractive_index_at_589_nm_by_polarisation": {"at 26° from b": 1.76, "at 27° from c": 1.77, "nearly perpendicular to the bc plane": 1.77}, "birefringence_at_long_wavelengths": 0.013, "birefringence_at_589_nm": 0.014, "abbe_number": 31, "onset_of_direct_absorption_at_1_per_μm_eV": 3.81, "onset_above_band_gap_eV": 0.23, "onset_of_direct_absorption_at_10_per_μm_eV": 4.88, "direct_absorption_at_589_nm_per_μm": 0, "efficiency_of_an_ideal_solar_cell_0.5_μm_thick_by_direct_absorption_percent": 0.3}, "ground_state": {"method": "r²SCAN+U+rVV10", "program": "dft", "energy_above_hull_meV_per_atom": 22, "magnetic_order": "antiferromagnetic"}, "notes_on_the_results": {"notes": ["Every transition is moved up by 0.68 eV, which makes the least direct gap 3.59 eV, as in HSE06. That is also its band gap, to within 0.02 eV.", "The transition across r²SCAN+U+rVV10's least direct gap is forbidden or nearly so: its Kane energy 2|p|²/m is under 0.01 eV. The first transition at that point whose mean Kane energy is 1 eV or more lies 2.63 eV higher.", "Some polarisation reaches 1 per μm at 3.79 eV, but from 4.00 to 4.25 eV none does, and only at 4.55 eV do they all. The first polarisation lies at 46° from b and the last nearly perpendicular to the ac plane, 38° apart. In between, the strongest absorption falls back to 0.00 per μm, at 4.12 eV.", "Up to 11 eV, the mean ε₂, smoothed by 0.1 eV, has peaks of 0.25 at 3.9 eV, 0.85 at 5.3 eV and 3.9 at 8.5 eV.", "A weaker band lies below the main absorption, and the onset at 1 per μm may be either's.", "The remaining notes are on the crystal's structure and ground state.", "The crystal's relaxation began in space group P2_1/m with 14 atoms in the primitive cell, and didn't keep that symmetry."]}, "run_times": {"this_property": ["HSE06 single point with band energies (28 atoms, 8 k-points, bands at 5 k-points, spin-polarised): 2.3 min on 32 vCPUs (Intel Xeon).", "r²SCAN+U+rVV10 single point with independent-particle optics (28 atoms, 48 k-points, 320 bands, k·p interpolation between the k-points, spin-polarised): 4.6 min on 16 vCPUs (Intel Xeon).", "r²SCAN+U+rVV10 single point with independent-particle optics (28 atoms, 48 k-points, 1 k-point for the optics, 89 empty bands, spin-polarised): 5.2 min on 16 vCPUs (Intel Xeon).", "Together these used 3.9 vCPU-hours."]}}